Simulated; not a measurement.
{"formula": "Pb5CuBr12", "space_group": "C2/m", "property": "a calculation that gave no result", "of": {"calculation": "magnetocrystalline anisotropy", "settings": {"functional": "r2SCAN", "self-consistent": false}}, "method": {"name": "magnetocrystalline anisotropy, for the crystal as relaxed in r²SCAN+U+rVV10 (U = 3 eV on Cu)", "program": "dft"}, "notes": ["The remaining notes are on the crystal's structure and ground state.", "In our tests on five chlorides and bromides, the gap in r²SCAN with a U was up to 1.5 eV too narrow.", "r²SCAN+U+rVV10 can choose the wrong magnetic order, or give one to a crystal that really has none.", "Where Cu is beyond divalent, the gap and the moments can be false: r²SCAN with a U gave both to LaCuO₃, whose films are paramagnetic metals (Wang et al., arXiv:2504.07369, 2025)."], "caution": "The crystal's structure or ground state is in some doubt; see the notes after the results.", "structure": {"cell": {"a": 7.493, "b": 12.892, "c": 12.81, "beta": 103.39}, "sites": [["Pb", "2a", 0, 0, 0], ["Pb", "4g", 0, 0.3328, 0], ["Pb", "4h", 0, 0.1599, 0.5], ["Cu", "2d", 0, 0.5, 0.5], ["Br", "4i", 0.2167, 0, 0.6347], ["Br", "4i", 0.3856, 0, 0.1352], ["Br", "8j", 0.1846, 0.3646, 0.6147], ["Br", "8j", 0.1119, 0.1674, 0.8598]], "relaxed_in": "r²SCAN+U+rVV10 (U = 3 eV on Cu)", "starting_structure": "a calculated one from the Alexandria database"}, "ground_state": {"method": "r²SCAN+U+rVV10", "program": "dft", "energy_above_hull_meV_per_atom": 59, "magnetic_order": "ferromagnetic", "kind_of_order_is_decided_in_this_method": false}, "notes_on_the_results": {"notes": ["The anisotropy is not settled, since second variation couldn't be solved, and self-consistent runs alone aren't made for an order of so low a symmetry. The finest k-mesh has 30 points, with a smearing of 0.05 eV.", "The remaining notes are on the crystal's structure and ground state.", "The crystal's relaxation moved far from the starting structure.", "The magnetic order is undecided, since the lowest states are too close to rank with confidence. The spins lie 7.5 Å or more apart and hardly couple, so they would be paramagnetic at all but the lowest temperatures."]}, "run_times": {"this_calculation": ["r²SCAN single point with force-theorem magnetic anisotropy, stopped by an error (18 atoms, 30 k-points, spin-polarised): 96 s on 16 vCPUs (Intel Xeon).", "r²SCAN single point (18 atoms, 30 k-points, spin-polarised): 54 s on 16 vCPUs (Intel Xeon).", "pymatgen, Ewald sums of magnetic dipoles: 1 s on 4 vCPUs (AMD EPYC).", "Together these used 40 vCPU-minutes."]}}